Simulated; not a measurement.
{"title": "BH₃(g) → BH₂* + H*, at neighbouring atoms of two dimers in one row (bare Ge and bare Ge) on Ge(001)-2×1", "sort": "dissociative adsorption", "process": "epitaxy on Ge from the vapour, or its doping, pretreatment or contamination", "equation": "BH₃(g) → BH₂* + H*", "surface": "Ge(001)-2×1: rows of dimers, eight to a cell. It is clean. The site is neighbouring atoms of two dimers in one row (Ge and Ge), which are bare. In the equation, * marks a group on the surface.", "molecules": ["borane"], "series": [{"series": "dissociative adsorption, as the crystal changes (reaction: BH₃(g) → BH₂* + H*; face: (001)-2×1; cover of the other sites: none; site: neighbouring atoms of two dimers in one row)", "what_changes": "the crystal", "here": "Ge, at neighbouring atoms of two dimers in one row (bare Ge and bare Ge)"}, {"series": "dissociative adsorption, as the reaction changes (crystal: Ge; face: (001)-2×1; cover of the other sites: none; at neighbouring atoms of two dimers in one row (bare Ge and bare Ge))", "what_changes": "the reaction", "here": "BH₃(g) → BH₂* + H*"}, {"series": "dissociative adsorption, as the site changes (reaction: BH₃(g) → BH₂* + H*; crystal: Ge; face: (001)-2×1; cover of the other sites: none)", "what_changes": "the site", "here": "at neighbouring atoms of two dimers in one row (bare Ge and bare Ge)"}, {"series": "dissociative adsorption, as the site's atoms change (reaction: BH₃(g) → BH₂* + H*; crystal: Ge; face: (001)-2×1; cover of the other sites: none; site: neighbouring atoms of two dimers in one row)", "what_changes": "the site's atoms", "here": "at neighbouring atoms of two dimers in one row (bare Ge and bare Ge)"}], "method": {"slab": "The slab has 7 atomic layers, and was built at the bulk's r²SCAN+rVV10 lattice constants. Its lowest two layers are held, as is the underside's ending of H. The top's reconstruction and cover were chosen, and weren't tested against others. For this record DFT relaxed all but the 64 held atoms of the slab's 144 (Ge₁₁₂H₃₂), in a periodic cell of 16.00 by 16.00 Å at 90° (2.56 nm²) that is 25 Å high.", "dft": "Plane-wave PAW DFT in our DFT code, with a cutoff of 510 eV (around which the plane waves fade out), the single k-point (0.25, 0.25), Gaussian smearing of 0.02 eV and a dipole correction. Each gas is one molecule in a box, at the same cutoff. Structures were converged on r²SCAN+rVV10's own forces, to 0.03 eV/Å unless a doubt says otherwise, by our optimiser, in which a learned potential only chooses the next point. Each energy is then a single point with a search for lower electronic states, magnetic ones included. The values in HSE06-D3(BJ), rev-vdW-DF2 and RPBE are such single points on r²SCAN+rVV10's structures, and not those methods' own minima or saddles. RPBE has no dispersion term, so can put a state that dispersion binds, as it does a large adsorbed molecule, far too high.", "search": "Paths were searched with the potential PET-MAD (PET-MAD-S 1.6, learned from r²SCAN without spin), with D3(BJ) added. From 2 choices of reacting atoms it relaxed 108 poses with the bonds half made, tried to climb from 14 of them to saddles, and drove the bonds from 10 other starts, and found 15 paths, repeats included. 3 of the lowest paths were then tried in DFT. The record gives one that runs downhill from the gas if there is one, and otherwise the lowest, preferring those without side reactions. Each saddle has a negative curvature in DFT, and was followed down on both sides. A lower path, or another reaction altogether, may exist. Any barrier between the gas and the path's start wasn't searched for in DFT. For the product, DFT also began from a like step's form, with this step's elements put in and relaxed on a learned potential.", "zero_point_terms": "They are harmonic, from the vibrations of 11 atoms at and around the reacting bonds, with all the others held. Each is for r²SCAN+rVV10's own states, and needn't suit a method whose value is between others.", "warnings": "The optimiser's points go through the program's interface for dynamics, which can warn of a trajectory's energy whenever the search jumps to an unrelated structure. A real change of electronic state at a given structure shows against its single point, and is then listed as a doubt."}, "known_errors": ["This sort of step missed our check against measurements. Against 3 measured activation energies of hydrides' and HCl's sticking on Si(001) and Ge(001), with zero-point terms added and the lowest of our mechanisms for each, r²SCAN+rVV10 was off by 0.33 eV on average (98% of their mean size), and too low in each. On the same structures the error was 0.26 eV (77%) in HSE06-D3(BJ), 0.21 eV (62%) in rev-vdW-DF2, 0.19 eV (57%) in RPBE. An apparent activation energy of sticking is only a rough measure of the saddle's energy from the gas.", "In 94 random steps of this kind, a second search with two to four times the tries found a path more than 0.1 eV lower, or one with no barrier, in 6, where barriers averaged 1.0 eV. Six slower ones hadn't ended, and neither search can find a mechanism that wasn't among its routes.", "On our structures, mostly of non-metals, VASP's single points repeated 133 of r²SCAN+rVV10's barriers to 0.008 eV on average (1% of their mean size), and 159 reaction energies to 0.012 eV (1%). A finer k-mesh moved such values by under 0.01 eV on average (under 1%), and by 0.17 eV at most.", "Energies are electronic ones, extrapolated to no smearing, with no zero-point, thermal or entropy terms and no spin–orbit coupling. They hold for this slab and coverage, and the slab's size wasn't varied for this case."], "reacting_bonds": {"site_and_mechanism": "BH₂ goes to a surface Ge atom and H to the other", "bonds_to_form": ["B145–Ge15", "H146–Ge11"], "bonds_to_break": ["B145–H146"]}, "outcome": "One saddle was found on the path.", "values": [{"quantity": "barrier", "definition": "The energy of the saddle less that of the adsorbed complex. The path itself starts 0.35 eV above the latter, and no barrier between those two was calculated.", "eV": {"r²SCAN+rVV10": 0.71, "HSE06-D3(BJ)": 0.75, "rev-vdW-DF2": 0.64, "RPBE": 0.66}, "agreement": "The slab's 3 methods with dispersion span 0.11 eV, or 15% of r²SCAN+rVV10's value.", "zero_point_term_to_add_eV": {"r²SCAN+rVV10": -0.07}}, {"quantity": "saddle's energy from the gas", "definition": "The energy of the saddle less that of the reactants apart. It's negative where the saddle lies below the gas's level.", "eV": {"r²SCAN+rVV10": -0.77, "HSE06-D3(BJ)": -0.7, "rev-vdW-DF2": -0.54, "RPBE": -0.21}, "agreement": "The slab's 3 methods with dispersion agree on the sign, and span 0.23 eV, or 30% of r²SCAN+rVV10's value. RPBE, without dispersion, has the same sign as r²SCAN+rVV10.", "zero_point_term_to_add_eV": {"r²SCAN+rVV10": 0.01}}, {"quantity": "reverse barrier", "definition": "The energy of the saddle less that of the path's end.", "eV": {"r²SCAN+rVV10": 0.49, "HSE06-D3(BJ)": 0.49, "rev-vdW-DF2": 0.42, "RPBE": 0.36}, "agreement": "The slab's 3 methods with dispersion span 0.07 eV, or 14% of r²SCAN+rVV10's value.", "zero_point_term_to_add_eV": {"r²SCAN+rVV10": -0.06}}, {"quantity": "adsorption energy", "definition": "The energy of the adsorbed complex less that of the reactants apart. It's negative where the gas binds, before it reacts. Only places near the reacting sites were searched.", "eV": {"r²SCAN+rVV10": -1.48, "HSE06-D3(BJ)": -1.44, "rev-vdW-DF2": -1.18, "RPBE": -0.88}, "agreement": "The slab's 3 methods with dispersion agree on the sign, and span 0.30 eV, or 20% of r²SCAN+rVV10's value. RPBE, without dispersion, has the same sign as r²SCAN+rVV10.", "zero_point_term_to_add_eV": {"r²SCAN+rVV10": 0.08}}, {"quantity": "reaction energy", "definition": "The energy of the path's end less that of the reactants apart. It's negative where the step releases energy. The product is the minimum in which this path ends, and may not be the lowest.", "eV": {"r²SCAN+rVV10": -1.26, "HSE06-D3(BJ)": -1.19, "rev-vdW-DF2": -0.96, "RPBE": -0.57}, "agreement": "The slab's 3 methods with dispersion agree on the sign, and span 0.30 eV, or 24% of r²SCAN+rVV10's value. RPBE, without dispersion, has the same sign as r²SCAN+rVV10.", "zero_point_term_to_add_eV": {"r²SCAN+rVV10": 0.07}}, {"quantity": "reaction energy to the lowest product found", "definition": "The same equation's energy, to the lowest product found, which DFT relaxed from a form that this or a like step had reached. This case's series take this value. In it Ge11 is bonded to H146, Ge27, Ge23 and Ge12; Ge15 is bonded to B145, Ge31, Ge27 and Ge16; B145 is bonded to H148, H147, Ge15 and Ge16; H146 is bonded to Ge11.", "eV": {"r²SCAN+rVV10": -1.77, "HSE06-D3(BJ)": -1.64, "rev-vdW-DF2": -1.45, "RPBE": -1.07}, "agreement": "The slab's 3 methods with dispersion agree on the sign, and span 0.32 eV, or 18% of r²SCAN+rVV10's value. RPBE, without dispersion, has the same sign as r²SCAN+rVV10."}], "rate_constants": {"about": "log₁₀ of rates in s⁻¹ over one saddle at one site, by harmonic transition-state theory. Each takes its method's energies, and r²SCAN+rVV10's quantum vibrations of the atoms that the zero-point terms cover, with those under 50 cm⁻¹ raised to that. The spread is that of the methods with dispersion. It isn't the whole error, since tunnelling, other paths, anharmonic motion and the other atoms' entropy are left out. None is given where a barrier is too low for the theory, or from a molecule that the method binds by under 3kT. They haven't been checked against measurements, and aren't rates of growth or etching.", "tables": [{"of": "From the adsorbed complex over the saddle. The molecule can desorb instead, so this doesn't rank gases by how readily they react.", "rates": [{"celsius": 300, "log10_per_second": {"r²SCAN+rVV10": 7.2, "HSE06-D3(BJ)": 6.9, "rev-vdW-DF2": 7.9, "RPBE": 7.7}, "spread_in_decades": 1.0}, {"celsius": 400, "log10_per_second": {"r²SCAN+rVV10": 8.1, "HSE06-D3(BJ)": 7.9, "rev-vdW-DF2": 8.7, "RPBE": 8.5}, "spread_in_decades": 0.8}, {"celsius": 500, "log10_per_second": {"r²SCAN+rVV10": 8.8, "HSE06-D3(BJ)": 8.6, "rev-vdW-DF2": 9.2, "RPBE": 9.1}, "spread_in_decades": 0.6}]}, {"of": "Backwards from the path's end over the saddle.", "rates": [{"celsius": 300, "log10_per_second": {"r²SCAN+rVV10": 8.9, "HSE06-D3(BJ)": 9.0, "rev-vdW-DF2": 9.6, "RPBE": 10.1}, "spread_in_decades": 0.7}, {"celsius": 400, "log10_per_second": {"r²SCAN+rVV10": 9.6, "HSE06-D3(BJ)": 9.6, "rev-vdW-DF2": 10.1, "RPBE": 10.6}, "spread_in_decades": 0.5}, {"celsius": 500, "log10_per_second": {"r²SCAN+rVV10": 10.0, "HSE06-D3(BJ)": 10.0, "rev-vdW-DF2": 10.5, "RPBE": 10.9}, "spread_in_decades": 0.5}]}]}, "states": {"about": "All of these are r²SCAN+rVV10's, unless a key names another method. An atom's number is its place in the cell, and a bonded neighbour is any atom within about 1.3 times the sum of the covalent radii, which at a saddle can be a mere contact. Energies count from the surface before the step, with any arriving gas far away. An imaginary wavenumber is from DFT's curvature along a direction that the optimiser's model gave, so its size is a lower limit. Stiff vibrations are the harmonic ones above 1300 cm⁻¹, of the atoms around the reacting bonds alone. Bader's charges are left out where their basins were doubtful, and on a slab with covalent bonds between like atoms, where their signs can mislead. Löwdin's are on another scale, and are too positive by the electrons that their orbitals miss, as their mean shows. A slab's gap and edges are those of the whole thin slab at its k-points, surface states and underside included, so they aren't the material's own. Those points omit Γ, so they can overstate even the slab's gap, and serve only to compare states. Where a molecule has no bound empty level, its LUMO is a state of its box. The dipole is the whole cell's, and is positive where its positive end is on top.", "in_order": [{"state": "the surface before the step", "is": "a minimum", "bonded_neighbours_Å": {"Ge11": "Ge27 2.44, Ge23 2.44, Ge12 2.53", "Ge15": "Ge27 2.53, Ge31 2.53, Ge16 2.53"}, "loewdin_charges_e": {"Ge11": 0.2, "Ge15": -0.09, "mean of all atoms": 0.03}, "gap_eV": {"r²SCAN+rVV10": 0.72, "HSE06-D3(BJ)": 1.07}, "band_edges_from_the_vacuum_eV": {"r²SCAN+rVV10": {"highest_filled": -5.14, "lowest_empty": -4.41}, "HSE06-D3(BJ)": {"highest_filled": -5.23, "lowest_empty": -4.15}}, "dipole_e_Å": -0.1}, {"state": "the arriving gas", "is": "a molecule of BH₃", "lengths_Å": {"B145–H146": 1.19}, "stiff_vibrations_per_cm": [2560, 2691, 2692], "bonded_neighbours_Å": {"B145": "H147 1.19, H148 1.19, H146 1.19", "H146": "B145 1.19"}, "loewdin_charges_e": {"B145": 0.02, "H146": 0.06, "mean of all atoms": 0.05}, "homo_lumo_gap_eV": {"r²SCAN+rVV10": 6.27, "HSE06-D3(BJ)": 7.17}}, {"state": "the adsorbed complex", "is": "a minimum off the path, the lowest that was found with the gas whole, which may lie at another site", "energy_eV": -1.48, "lengths_Å": {"B145–H146": 1.2, "B145–Ge12": 2.11, "H147–Ge11": 1.71}, "stiff_vibrations_per_cm": [1458, 1519, 2532, 2636], "bonded_neighbours_Å": {"Ge11": "H147 1.71, B145 2.39, Ge27 2.46, Ge23 2.46, Ge12 2.50", "Ge12": "B145 2.11, Ge28 2.45, Ge24 2.45, Ge11 2.50", "B145": "H148 1.20, H146 1.20, H147 1.38, Ge12 2.11, Ge11 2.39", "H146": "B145 1.20", "H147": "B145 1.38, Ge11 1.71"}, "loewdin_charges_e": {"Ge11": 0.22, "Ge12": 0.11, "B145": -0.43, "H146": 0.08, "H147": 0.09, "mean of all atoms": 0.03}, "gap_eV": {"r²SCAN+rVV10": 0.75, "HSE06-D3(BJ)": 1.11}, "dipole_e_Å": -0.22, "other_bonds_since_the_reactants": "Ge11–B145, Ge11–H147 and Ge12–B145 formed"}, {"state": "the path's start", "is": "a minimum", "energy_eV": -1.13, "lengths_Å": {"B145–Ge15": 2.08, "H146–Ge11": 4.11, "B145–H146": 1.21}}, {"state": "the saddle", "is": "a saddle", "energy_eV": -0.77, "lengths_Å": {"B145–Ge15": 2.09, "H146–Ge11": 1.63, "B145–H146": 1.89}, "angles_deg": {"H146–B145–Ge15": 108, "B145–H146–Ge11": 128}, "imaginary_wavenumber_per_cm": 471, "stiff_vibrations_per_cm": [1636, 2568, 2686], "bonded_neighbours_Å": {"Ge11": "H146 1.63, Ge27 2.44, Ge23 2.52, Ge12 2.58", "Ge15": "B145 2.09, Ge27 2.45, Ge16 2.49, Ge31 2.50", "B145": "H147 1.19, H148 1.19, Ge15 2.09", "H146": "Ge11 1.63"}, "loewdin_charges_e": {"Ge11": 0.12, "Ge15": 0.12, "B145": -0.21, "H146": -0.01, "mean of all atoms": 0.03}, "gap_eV": {"r²SCAN+rVV10": 0.73, "HSE06-D3(BJ)": 1.08}, "dipole_e_Å": -0.13}, {"state": "the path's end", "is": "a minimum", "energy_eV": -1.26, "lengths_Å": {"B145–Ge15": 1.98, "H146–Ge11": 1.54, "B145–H146": 3.18}, "stiff_vibrations_per_cm": [2047, 2548, 2675], "bonded_neighbours_Å": {"Ge11": "H146 1.54, Ge23 2.44, Ge27 2.47, Ge12 2.58", "Ge15": "B145 1.98, Ge31 2.43, Ge16 2.47, Ge27 2.72", "B145": "H147 1.19, H148 1.20, Ge15 1.98, Ge27 2.32", "H146": "Ge11 1.54"}, "loewdin_charges_e": {"Ge11": 0.1, "Ge15": 0.25, "B145": -0.43, "H146": -0.03, "mean of all atoms": 0.03}, "gap_eV": {"r²SCAN+rVV10": 0.68, "HSE06-D3(BJ)": 1.0}, "dipole_e_Å": -0.2, "other_bonds_since_the_reactants": "Ge27–B145 formed"}]}, "structures": {"about": "Positions in Å of the reacting groups and the atoms that hold them, with the vacuum along +z. The slab is periodic in its plane, so two bonded atoms may be printed a cell apart. The minima and saddles are r²SCAN+rVV10's.", "the path's start": "Ge11 8.99 7.99 14.93; Ge12 11.39 8.01 15.75; Ge15 8.65 11.99 15.57; Ge16 11.09 12.01 14.92; Ge23 8.08 5.87 14.14; Ge27 8.07 10.09 14.09; Ge31 8.07 13.92 14.10; B145 7.96 11.84 17.53; H146 8.45 10.80 17.88; H147 8.36 12.84 18.08; H148 6.76 11.80 17.32", "the saddle": "Ge11 8.85 8.17 15.27; Ge12 11.38 8.08 15.79; Ge15 8.71 11.79 15.35; Ge16 11.15 11.98 14.89; Ge23 8.08 5.99 14.26; Ge27 8.15 9.99 13.80; Ge31 8.02 13.90 14.19; B145 8.11 10.70 17.03; H146 8.20 8.86 16.59; H147 8.88 10.49 17.91; H148 6.93 10.61 17.18", "the path's end": "Ge11 8.81 7.86 15.36; Ge12 11.36 7.95 15.80; Ge15 8.83 12.20 15.41; Ge16 11.24 11.98 14.90; Ge23 8.13 5.89 14.09; Ge27 8.02 9.90 14.21; Ge31 8.08 14.02 13.98; B145 7.61 10.90 16.26; H146 8.10 7.80 16.73; H147 8.05 10.16 17.07; H148 6.44 11.19 16.20"}, "run_times": ["relaxations with the learned potential PET-MAD and D3(BJ) (144 atoms): 27 s on 8 vCPUs (AMD EPYC).", "r²SCAN+rVV10 relaxation in our DFT code, with the learned potential PET-MAD choosing the steps, 15 runs (144 to 150 atoms): 69 to 1,048 s each on 16 vCPUs (AMD EPYC, AMD EPYC 9755, Intel Xeon).", "r²SCAN+rVV10 single point in our DFT code, with a search for lower electronic states, 14 runs (144 to 148 atoms): 153 to 1,945 s each on 16 vCPUs (AMD EPYC, AMD EPYC 9755, Intel Xeon).", "search for the step's paths with the learned potential PET-MAD and D3(BJ) (148 atoms): 2,382 s on 16 vCPUs (Intel Xeon).", "r²SCAN+rVV10 relaxation of a molecule in our DFT code, with the learned potential PET-MAD choosing the steps (4 atoms): 18 s on 8 vCPUs (AMD EPYC).", "r²SCAN+rVV10 single point of a molecule in our DFT code, with a search for lower electronic states (4 atoms): 20 s on 8 vCPUs (AMD EPYC).", "r²SCAN+rVV10 search for saddles and their ends in our DFT code, with the learned potential PET-MAD choosing the steps (148 atoms): 1,719 s on 16 vCPUs (AMD EPYC).", "rev-vdW-DF2 single point in our DFT code, with a search for lower electronic states, 2 runs (144 to 148 atoms): 121 to 451 s each on 16 vCPUs (AMD EPYC, AMD EPYC 9755).", "RPBE single point in our DFT code, with a search for lower electronic states, 2 runs (144 to 148 atoms): 123 to 337 s each on 16 vCPUs (AMD EPYC, AMD EPYC 9755).", "HSE06-D3(BJ) single point in our DFT code, with a search for lower electronic states (148 atoms): 40 s on one H100.", "rev-vdW-DF2 single point of a molecule in our DFT code, with a search for lower electronic states (4 atoms): 9 s on 8 vCPUs (AMD EPYC).", "RPBE single point of a molecule in our DFT code, with a search for lower electronic states (4 atoms): 6 s on 8 vCPUs (AMD EPYC).", "HSE06-D3(BJ) single point of a molecule in our DFT code, with a search for lower electronic states (4 atoms): 12 s on 8 vCPUs (AMD EPYC).", "HSE06-D3(BJ) single point in our DFT code, with a search for lower electronic states (144 atoms): 33 s on one H200.", "rev-vdW-DF2 single points on 3 structures in our DFT code, with a search for lower electronic states (148 atoms): 472 s on 16 vCPUs (AMD EPYC).", "RPBE single points on 3 structures in our DFT code, with a search for lower electronic states (148 atoms): 415 s on 16 vCPUs (AMD EPYC).", "HSE06-D3(BJ) single points on 3 structures in our DFT code, with a search for lower electronic states (148 atoms): 112 s on one H200.", "r²SCAN+rVV10 force constants by finite differences in our DFT code, 4 runs (144 to 148 atoms): 932 to 1,578 s each on 16 vCPUs (AMD EPYC).", "r²SCAN+rVV10 force constants by finite differences in our DFT code (4 atoms): 39 s on 8 vCPUs (AMD EPYC).", "search for the lowest product with the learned potential PET-MAD and D3(BJ) (148 atoms): 305 s on 16 vCPUs (AMD EPYC)."]}